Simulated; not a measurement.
{"formula": "Ba4Fe2PtO10", "space_group": "Cmce", "property": "orbital make-up of the electronic states", "method": {"name": "r²SCAN+U (U = 2.5 eV on Fe), with Löwdin's projections of the states", "program": "our DFT code", "known_error": "In our tests on eleven compounds of Cr to Ni, VASP's U, which acts on other orbitals than our DFT code's, gave the d states 1 to 9 points more of the valence edge, in one made the lowest empty state another band's, and moved the d states' centre up by up to 0.4 eV and the anion's p down by up to 0.6 in the five where those were compared, while another choice of orbitals often changes a share by 10 to 60% of itself."}, "notes": ["Our DFT code projects the states on free atoms' orbitals, made orthogonal by Löwdin's method, and our own script averages over energy, so counts and shares are approximate.", "A shell's centre is the mean energy of the middle 80% of its filled states, over all its element's atoms, and its marks are the means around their 10% and 90% points. Its count includes its share of the bonds, so a formally empty shell has one too.", "What a shell has below the lowest energy that is counted, as in the 2s bands of N, O and F, is left out, so its count can be short.", "Energies are from the valence-band top, and states are counted down to −12 eV, or −17 for Ba 5p. A shell may have gaps between its marks, so its centre is a mean and needn't be a level. Weight in a distant band can pull a mark far out, and the centre too.", "The U lowers the filled states of the shell that it acts on and raises the empty ones, so these figures depend on its size.", "The shares of the highest filled and the lowest empty state are means over any states that are degenerate with them. Those within 0.3 eV can differ, since a flatter band nearby can outweigh that state.", "The rest of the states lies in shells that aren't named, such as most elements' outer s, or in no orbital, as between the atoms. Most metals' empty p shells aren't projected on, so their neighbours' counts and shares take in part of that weight.", "The empty d shell of Ba is projected on for the shares, and not for the counts.", "The d shell of Ba is wide enough to take in part of the neighbours' states, so its weight in the filled states can be too high.", "These states are calculated without spin–orbit coupling, which would split Ba 5p and Pt 5d.", "The remaining notes are on the crystal's structure and ground state.", "In our tests on oxides, the gap in r²SCAN with a U missed measured ones by 0.5 eV on average, and was about as often too wide as too narrow.", "r²SCAN+U can choose the wrong magnetic order, or give one to a crystal that really has none."], "caution": "The crystal's structure or ground state is in some doubt; see the notes after the results.", "values": {"filled_shells": {"Ba 5p": {"electrons_per_atom": 5.9, "centre_eV": -11.41, "lower_mark_eV": -11.7, "upper_mark_eV": -10.3}, "Fe 3d": {"electrons_per_atom": 5.7, "centre_eV": -5.87, "lower_mark_eV": -7.3, "upper_mark_eV": -2.2}, "Pt 5d": {"electrons_per_atom": 7.6, "centre_eV": -4.12, "lower_mark_eV": -6.3, "upper_mark_eV": -0.5}, "O 2p": {"electrons_per_atom": 5.1, "centre_eV": -2.81, "lower_mark_eV": -5.8, "upper_mark_eV": -1.0}}, "shares_within_0.3_eV_of_the_valence_band_top_percent": {"O 2p": 64, "Pt 5d": 15, "Fe 3d": 14, "Ba 5d": 3, "the rest": 5}, "shares_within_0.3_eV_of_the_conduction_band_bottom_percent": {"O 2p": 68, "Fe 3d": 22, "Pt 5d": 3, "Ba 5d": 3, "the rest": 4}, "shares_of_the_highest_filled_state_percent": {"O 2p": 60, "Fe 3d": 15, "Pt 5d": 15, "Ba 5d": 4, "the rest": 5}, "shares_of_the_lowest_empty_state_percent": {"O 2p": 67, "Fe 3d": 24, "Ba 5d": 4, "the rest": 4}, "other_spins_edge_below_the_valence_band_top_eV": 0.35, "other_spins_edge_above_the_conduction_band_bottom_eV": 0.99, "top_and_bottom_have_opposite_spins": false}, "structure": {"cell": {"a": 5.764, "b": 13.171, "c": 13.132}, "sites": [["Ba", "8f", 0, 0.0313, 0.3601], ["Ba", "8f", 0, 0.2389, 0.1116], ["Fe", "8f", 0, 0.1331, 0.8443], ["Pt", "4a", 0, 0, 0], ["O", "8e", 0.25, 0.3759, 0.25], ["O", "8f", 0, 0.0267, 0.151], ["O", "8f", 0, 0.2296, 0.3443], ["O", "16g", 0.2266, 0.1103, 0.9632]], "relaxed_in": "r²SCAN+U (U = 2.5 eV on Fe)", "starting_structure": "a guess, made by putting other elements into another crystal's structure, and relaxing or resizing it with learned potentials"}, "ground_state": {"method": "r²SCAN+U", "program": "our DFT code", "energy_above_hull_meV_per_atom": 0, "magnetic_order": "ferromagnetic", "kind_of_order_is_decided_in_this_method": false}, "notes_on_the_results": {"notes": ["The highest energy at which Ba 5p holds most of the states is −11.02 eV, and the next band begins 3.50 eV above that.", "The remaining notes are on the crystal's structure and ground state.", "The magnetic order is undecided, since the lowest states are too close to rank with confidence.", "The gap depends on the order: in r²SCAN+U and on the same k-points, another state, with opposed spins and no net moment, has a gap that is 0.07 eV wider.", "The electrons with a U may settle in several states, and this is the lowest that a search found in this cell."]}, "run_times": {"this_property": ["Our DFT code, r²SCAN+U single point with density of states, 2 runs (34 atoms, 108 k-points, 605-point k-mesh for the density of states, spin-polarised): 4.7 to 6.2 min each on 16 vCPUs (AMD EPYC).", "Of these, the runs added for the analysis of the shells (methods run: r²SCAN+U) used 74 vCPU-minutes.", "Of these, the runs added for the analysis of the band edges (methods run: r²SCAN+U) used 99 vCPU-minutes.", "A calculation may also rest on runs that weren't added for it."]}}